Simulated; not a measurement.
{"material": "amorphous Fe₆₄B₂₆Ni₁₀", "nominal_atomic_percent": {"B": 26.0, "Fe": 64.0, "Ni": 10.0}, "how_its_cells_were_made": "The learned potential PET-OMat-S 1.0 cooled 4 melts of about 100 atoms (starting temperature 2500 to 2700 K) at 69 to 73 K/ps, with its pressure corrected to DFT's, to 45% of their starting temperature, and then to 300 K in a few ps. VASP, in r²SCAN at one k-point, with collinear spin from a ferromagnetic start, then relaxed each glass's atoms and volume at 0 K. So fast a quench leaves more disorder than a real glass has, and the composition may really crystallise or unmix.", "cell": "Number 1 of 4. One cell's values scatter about the glass's.", "atoms_in_the_cell": {"B": 26, "Fe": 64, "Ni": 10}, "structure": {"method": "A learned potential's quench, relaxed in r²SCAN by VASP.", "cubic_cell_side_angstrom": 9.992, "positions_angstrom": {"B": [[5.29, 3.28, 2.62], [6.02, 5.66, 4.97], [1.72, 6.84, 9.77], [0.38, 5.5, 4.57], [6.09, 8.66, 4.13], [0.21, 7.46, 6.97], [4.87, 0.24, 0.41], [7.03, 0.87, 6.63], [7.7, 3.5, 9.99], [3.51, 7.12, 9.3], [4.41, 0.66, 7.34], [3.11, 6.54, 3.44], [2.89, 5.85, 6.44], [1.01, 4.05, 7.99], [8.23, 1.68, 9.76], [1.93, 2.77, 4.14], [9.82, 1.11, 5.7], [8.89, 4.94, 0.64], [5.33, 6.16, 1.58], [6.06, 3.89, 9.57], [4.09, 0.92, 5.66], [1.37, 7.58, 1.38], [8.46, 3.5, 3.75], [0.27, 7.92, 2.89], [3.95, 9.49, 1.81], [8.4, 7.27, 9.12]], "Fe": [[6.65, 4.57, 1.58], [2.56, 8.77, 0.23], [3.18, 6.23, 1.28], [0.86, 5.54, 6.53], [9.36, 7.38, 4.96], [2.17, 7.53, 7.71], [1.23, 4.72, 0.79], [6.24, 9.65, 2.14], [1.23, 6.15, 2.86], [7.14, 7.1, 0.97], [6.64, 4.74, 6.78], [9.69, 3.24, 9.42], [4.7, 7.72, 2.73], [8.93, 3.98, 7.33], [0.37, 3.31, 5.39], [6.72, 6.66, 3.33], [0.29, 8.44, 9.01], [9.73, 1.64, 3.62], [2.42, 8.41, 2.9], [0.49, 3.96, 3.14], [4.56, 1.48, 2.15], [2.81, 3.45, 2.38], [4.59, 6.72, 7.33], [9.49, 7.05, 0.96], [1.78, 7.37, 5.11], [5.18, 5.85, 9.51], [5.04, 8.11, 0.47], [4.27, 3.94, 0.7], [6.38, 0.26, 8.6], [6.35, 2.02, 0.75], [8.73, 1.03, 7.75], [4.48, 4.67, 5.77], [7.02, 2.66, 8.2], [6.97, 7.37, 5.63], [7.16, 2.01, 3.01], [2.39, 0.47, 8.18], [0.49, 9.55, 1.61], [8.02, 2.42, 5.6], [4.31, 8.95, 8.45], [8.47, 6.4, 7.19], [8.74, 3.21, 1.7], [1.98, 1.15, 5.37], [8.41, 5.07, 5.14], [5.42, 2.33, 6.48], [8.34, 8.72, 7.38], [8.12, 9.2, 0.03], [2.75, 1.05, 0.63], [0.35, 0.8, 9.53], [5.69, 9.23, 6.32], [0.08, 5.82, 8.87], [0.77, 2.04, 7.39], [4.6, 4.0, 8.1], [4.02, 2.56, 4.37], [0.66, 9.44, 6.7], [8.26, 8.62, 2.95], [2.43, 4.84, 4.57], [4.14, 9.68, 4.01], [2.64, 5.28, 8.62], [6.07, 0.87, 4.62], [4.62, 5.13, 3.25], [4.38, 7.19, 5.01], [2.25, 0.93, 2.98], [4.51, 1.81, 9.06], [2.65, 3.38, 6.68]], "Ni": [[3.21, 9.16, 6.24], [0.52, 9.45, 4.22], [8.56, 0.83, 1.58], [6.52, 7.64, 8.43], [6.38, 3.79, 4.34], [8.74, 5.56, 2.65], [8.25, 9.85, 5.23], [0.85, 2.21, 1.41], [2.23, 2.93, 9.28], [7.56, 5.33, 9.16]]}}, "density": {"method": "The volume that VASP's r²SCAN gave after the learned potential's quench.", "known_error": "Against 31 measured amorphous metals it was 3% high on average, and its root-mean-square error in a change was 9%.", "g_per_cm3": 7.39}}